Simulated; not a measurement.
{"formula": "CuInSnSe4", "space_group": "I-4", "property": "electric field gradients and quadrupole couplings", "method": {"name": "r²SCAN+rVV10", "program": "dft", "known_error": "In our tests on 74 crystals, 83 quadrupole couplings of various elements lay typically 10% from the measured ones, and within 25% four times in five, though small ones can be far off."}, "notes": ["The gradients are for atoms at rest. Vzz is the tensor's principal value of largest size. A coupling is the size of eQVzz/h, for the isotope's tabulated quadrupole moment Q (Stone, IAEA, INDC(NDS)-0833, 2021).", "Spin–orbit coupling is left out, which can move the gradients at and beside In and Sn. In our tests it moved some heavy elements' by next to nothing, and Bi's in Bi₂Se₃ by over half.", "The remaining notes are on the crystal's structure and ground state.", "r²SCAN+rVV10 puts Cu's and Ag's filled d levels too high, so such a compound's gap is typically 0.6 to 1.1 eV too narrow, and can close."], "values": {"sites": {"Cu": {"Vzz_1e21_V_per_m2": -0.114, "asymmetry": 0.0, "Vzz_axis": "along c", "isotope": "63Cu", "quadrupole_coupling_size_MHz": 0.604, "highest_NQR_line_MHz": 0.302}, "In": {"Vzz_1e21_V_per_m2": 0.057, "asymmetry": 0.0, "isotope": "115In", "quadrupole_coupling_size_MHz": 1.06, "highest_NQR_line_MHz": 0.177}, "Sn": {"Vzz_1e21_V_per_m2": 0.72, "asymmetry": 0.0}, "Se": {"Vzz_1e21_V_per_m2": -26.2, "asymmetry": 0.79}}}, "structure": {"cell": {"a": 5.715, "c": 11.284}, "sites": [["Cu", "2a", 0, 0, 0], ["In", "2b", 0, 0, 0.5], ["Sn", "2c", 0, 0.5, 0.25], ["Se", "8g", 0.2154, 0.2548, 0.8693]], "relaxed_in": "r²SCAN+rVV10", "starting_structure": "a calculated one from the Materials Project"}, "ground_state": {"method": "r²SCAN+rVV10", "program": "dft", "energy_above_hull_meV_per_atom": 14, "magnetic_order": "none"}, "notes_on_the_results": {"notes": ["By Löwdin's projections, Cu's d orbitals hold 9.80 electrons, and dxy + dx²−y² − (dxz + dyz)/2 − dz² is +0.01, with z along the axis of Vzz. These counts move charge from anions to cations, so they compare only between sites with like neighbours, and to about 0.03 electron. A positive imbalance makes Vzz more positive, but uneven p orbitals, which aren't counted, often outweigh it."]}, "run_times": {"this_property": ["r²SCAN+rVV10 single point with electric field gradients (7 atoms, 200 k-points): 33 s on 4 vCPUs (AMD EPYC).", "r²SCAN+rVV10 single point (7 atoms, 200 k-points): 30 s on 4 vCPUs (AMD EPYC).", "Together these used 4.2 vCPU-minutes."]}}